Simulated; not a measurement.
{"formula": "Fr2Se2O5", "space_group": "Cm", "property": "relaxed structure and formation energy", "method": {"name": "r²SCAN+rVV10", "program": "dft", "known_error": "On compounds with a large volume per atom in our tests, it missed measured formation enthalpies by 0.06 eV per atom and volumes by 1.7% on average."}, "notes": ["DFT took every step of the relaxation. No distortion of lower symmetry was looked for, except any that an order of spins or orbitals brings, so the crystal may be unstable against one.", "The values with spin–orbit coupling rest on a further run, with no atom moved. All the others leave it out.", "The hull is built from a list of measured and predicted phases of these elements, in the same method. Most of those were relaxed by a learned potential and then loosely by DFT, which in a few left the potential's cell as it was.", "A label such as Se1 counts that element's sites, in the structure's order.", "Nearly all the compounds of Fr from which the hull is built are copies of like elements' compounds, so a missing competing phase is likelier than usual.", "Francium has no stable isotope, so this crystal is radioactive.", "The gap in r²SCAN+rVV10 is typically 20 to 30% too narrow, by our tests."], "caution": "Some of these results are doubtful; see the notes after them.", "structure": {"cell": {"a": 7.996, "b": 12.087, "c": 4.11, "beta": 93.71}, "sites": [["Fr", "4b", 0, 0.2343, 0], ["Se", "2a", 0.2638, 0, 0.3593], ["Se", "2a", 0.6609, 0, 0.5612], ["O", "2a", 0.4806, 0, 0.2425], ["O", "4b", 0.2604, 0.3892, 0.4335], ["O", "4b", 0.262, 0.1119, 0.5952]], "relaxed_in": "r²SCAN+rVV10", "before_relaxation": {"source": "a guess, made by putting other elements into another crystal's structure, with its cell estimated from like compounds, by learned potentials and a fit to DFT's volumes", "space_group": "P1", "cell": {"a": 4.531, "b": 6.872, "c": 7.817, "alpha": 69.3, "beta": 81.79, "gamma": 89.25}, "sites": [["Fr", "1a", 0, 0, 0], ["Fr", "1a", 0.2585, 0.4802, 0.493], ["Se", "1a", 0.646, 0.8959, 0.5976], ["Se", "1a", 0.6613, 0.5058, 0.9758], ["O", "1a", 0.4383, 0.3802, 0.891], ["O", "1a", 0.4483, 0.663, 0.0608], ["O", "1a", 0.765, 0.8347, 0.4102], ["O", "1a", 0.829, 0.1157, 0.5758], ["O", "1a", 0.8707, 0.7008, 0.7623]]}}, "values": {"formation_energy_eV_per_atom": -1.352, "energy_above_hull_meV_per_atom": 0, "band_gap_eV": 3.9, "gap_is_direct": false, "least_direct_gap_eV": 4.08, "density_g_per_cm3": 5.73, "volume_Å3_per_atom": 22.02, "magnetic_order": "none", "formation_energy_with_spin_orbit_eV_per_atom": -1.351, "band_gap_with_spin_orbit_eV": 3.89, "least_direct_gap_with_spin_orbit_eV": 4.06, "dimensions_of_bonding": 3, "is_polar": true, "nearest_neighbours_Å": {"Se–O": 1.66, "Fr–O": 3.07}, "neighbours": {"Fr": "9 O at 3.07 to 3.73 Å and 4 Se at 3.77 to 4.11 Å [1 more Se at 4.24 Å]", "Se1": "3 O (2 at 1.66 and 1 at 1.83 Å) and 2 Fr at 3.77 Å", "Se2": "3 O (2 at 1.66 and 1 at 1.88 Å, the nearest two 108° apart) and 2 Fr at 3.94 Å", "O1": "2 Se at 1.83 and 1.88 Å (121° apart) and 2 Fr at 3.37 Å", "O2": "1 Se at 1.66 Å and 4 Fr (3 at 3.08 to 3.28 and 1 at 3.73 Å)", "O3": "1 Se at 1.66 Å and 4 Fr at 3.07 to 3.70 Å"}, "lowest_mixture_of_other_formulas": [{"formula": "Fr2SeO4", "space_group": "Pnma", "share_of_atoms": 0.778, "formation_energy_eV_per_atom": -1.572, "structure_is_by_analogy": true}, {"formula": "SeO2", "space_group": "P4_2/mbc", "share_of_atoms": 0.167, "formation_energy_eV_per_atom": -0.753, "structure_is_from": "the Materials Project"}, {"formula": "Se", "share_of_atoms": 0.056}], "energy_above_that_mixture_meV_per_atom": -4, "lower_form_from_a_second_start": {"space_group": "P1", "cell": {"a": 4.951, "b": 6.354, "c": 6.427, "alpha": 101.76, "beta": 91.38, "gamma": 90.32}, "sites": [["Fr", "1a", 0, 0, 0], ["Fr", "1a", 0.0126, 0.5174, 0.4812], ["Se", "1a", 0.4784, 0.4741, 0.9793], ["Se", "1a", 0.5272, 0.0343, 0.5342], ["O", "1a", 0.1461, 0.5077, 0.9708], ["O", "1a", 0.4793, 0.8635, 0.6937], ["O", "1a", 0.5268, 0.312, 0.149], ["O", "1a", 0.5417, 0.3086, 0.7124], ["O", "1a", 0.8518, 0.0138, 0.4757]]}}, "notes_on_the_results": {"notes": ["The crystal's relaxation began in space group P1 with 9 atoms in the primitive cell, and ended within 0.03 Å of the higher symmetry of space group Cm.", "Through its 3 O, each Se shares a corner with 1 Se (Se–O–Se 121°). That count leaves out Fr.", "Started from a learned potential's guess instead, DFT relaxes the crystal into another form, with space group P1 and 21.98 Å³ per atom, which is 9 meV per atom lower, and which the energy above the hull doesn't count.", "Neighbours in that form: Fr1 has 8 O at 3.12 to 3.45 Å [1 more O at 3.71 Å]. Fr2 has 10 O at 3.21 to 3.56 Å. Se1 has 3 O (2 at 1.66 and 1 at 1.86 Å). Se2 has 3 O (2 at 1.66 and 1 at 1.88 Å, the nearest two 105° apart). O1, O2, O3 and O5 have 1 Se at 1.66 Å and 4 Fr at 3.12 to 3.56 Å. O4 has 2 Se at 1.86 and 1.88 Å (147° apart) and 2 Fr at 3.22 and 3.39 Å. The shortest Fr–Se distance is 3.80 Å.", "The other values and the later notes are of the crystal, and not of that form.", "The formation energy is relative to bcc Fr (a calculated form, as the solid has never been made), trigonal Se and O₂ molecules.", "Another structure of this formula, one built by analogy with a form of Cs₂Se₂O₅, in space group P1, is level with the crystal, and has nearly the same volume.", "No moments survive from a start with parallel spins.", "The band gap is indirect, from the zone-boundary point k = (0, 1, 0.5) to Γ. The least direct gap lies at a point near k = (0.57, 0.01, −0.49). Here k is in the reciprocal axes of the conventional cell."]}, "run_times": {"relaxation_and_ground_state": ["The learned potential PET-MAD, first guess at the structure, which DFT may not use (9 atoms): 14 s on 4 vCPUs (AMD EPYC).", "r²SCAN+rVV10 single point, 3 runs (9 atoms): from 79 s (36 k-points) to 2.8 min (45 k-points, spin-polarised) on 4 vCPUs (Intel Xeon), summing to 6.4 min.", "r²SCAN+rVV10 single point (9 atoms, 192 k-points): 38 s on 16 vCPUs (Intel Xeon).", "r²SCAN+rVV10 relaxation, 5 runs (9 atoms): from 34 s (36 k-points, 2 steps) to 3.4 min (54 k-points, 18 steps) on 16 vCPUs, summing to 6.9 min.", "r²SCAN+rVV10 single point with band energies (9 atoms, 54 k-points, bands at 185 k-points): 15 s on 16 vCPUs (AMD EPYC).", "r²SCAN+rVV10 single point with band energies (9 atoms, 54 k-points, bands at 37 k-points): 2.1 min on 4 vCPUs (Intel Xeon).", "r²SCAN+rVV10+SOC single point with band energies (9 atoms, 36 k-points, bands at 15 k-points): 52 s on 16 vCPUs (Intel Xeon).", "Together these used 2.9 vCPU-hours."]}}